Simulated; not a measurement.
{"formula": "TiGe2O6", "space_group": "C2/c", "property": "Seebeck coefficient against doping and temperature", "of": {"carriers": "holes"}, "method": {"name": "Boltzmann equation at a constant relaxation time, on r²SCAN's bands with spin–orbit coupling", "program": "The DFT code and BoltzTraP2 26.3.1", "known_error": "In our only tests with gaps over 1 eV in r²SCAN, on three oxides and TiCoSb, whose gaps reach 2.2 eV, it fell short of all 14 measured coefficients, typically by a third."}, "notes": ["BoltzTraP2 interpolated the bands from 141 k-points that symmetry leaves distinct, and misses further points near the edges by about 2 meV.", "Each mass is that of one parabolic band with as many holes and the same conductivity or Seebeck coefficient.", "The values without an axis are for grains of all orientations side by side. In so low a symmetry the axes are the conductivity's principal ones, which are found anew at each doping and temperature.", "While one sign of carrier conducts, the coefficient depends on how the relaxation time changes with energy, and not on its length. The second set of values has scattering in proportion to the density of states, which in doped crystals missed measurements by more, nearly always falling short, and sometimes had the wrong sign.", "Doping only moves the Fermi level in the static crystal's bands, which is crude at 10²¹ per cm³. Phonon drag and polarons are left out, and whether the crystal can be so doped or so heated isn't calculated.", "The remaining notes are on the crystal's structure and ground state.", "In a wide-gap oxide of Ti, V, Nb, Ta, Mo or W, the gap in r²SCAN is typically 0 to 15% below the measured edge of absorption, by our tests."], "caution": "Some of these results are doubtful; see the notes after them.", "structure": {"cell": {"a": 9.969, "b": 8.89, "c": 5.554, "beta": 109.84}, "sites": [["Ti", "4e", 0, 0.1019, 0.25], ["Ge", "8f", 0.2049, 0.4139, 0.2572], ["O", "8f", 0.1075, 0.0681, 0.6251], ["O", "8f", 0.1346, 0.5232, 0.4444], ["O", "8f", 0.1418, 0.23, 0.2448]], "relaxed_in": "r²SCAN", "starting_structure": "a calculated one from the Materials Project"}, "values": {"net_doping_per_cm3": [1e+18, 1e+19, 1e+20, 1e+21], "seebeck_coefficient_microvolt_per_K": {"300 K": [685, 487, 293, 122], "600 K": [768, 569, 372, 179], "900 K": [814, 616, 418, 222]}, "seebeck_coefficient_with_scattering_by_density_of_states_microvolt_per_K": {"300 K": [614, 417, 225, 71], "600 K": [709, 511, 314, 125], "900 K": [761, 563, 365, 170]}, "seebeck_coefficient_by_axis_microvolt_per_K": {"best conducting": {"300 K": [698, 500, 305, 127], "600 K": [767, 569, 371, 174], "900 K": [805, 607, 409, 211]}, "second": {"300 K": [666, 468, 274, 105], "600 K": [753, 555, 358, 168], "900 K": [803, 605, 407, 213]}, "third": {"300 K": [700, 503, 313, 179], "600 K": [843, 645, 448, 259], "900 K": [896, 698, 500, 304]}}, "conductivity_over_relaxation_time_1e18_per_ohm_m_s": {"300 K": [0.0088, 0.088, 0.86, 7.7], "600 K": [0.0063, 0.063, 0.62, 5.5], "900 K": [0.0043, 0.043, 0.42, 3.9]}, "conductivity_over_relaxation_time_by_axis_1e18_per_ohm_m_s": {"best conducting": {"300 K": [0.014, 0.14, 1.4, 14], "600 K": [0.011, 0.11, 1.1, 9.7], "900 K": [0.0072, 0.072, 0.71, 6.5]}, "second": {"300 K": [0.011, 0.11, 1.0, 8.1], "600 K": [0.0067, 0.066, 0.65, 5.5], "900 K": [0.0043, 0.043, 0.42, 3.8]}, "third": {"300 K": [0.0013, 0.013, 0.13, 1.2], "600 K": [0.0014, 0.014, 0.14, 1.4], "900 K": [0.0014, 0.014, 0.14, 1.4]}}, "fermi_level_below_the_valence_band_top_eV": {"300 K": [-0.14, -0.08, -0.02, 0.07], "600 K": [-0.35, -0.23, -0.11, 0.03], "900 K": [-0.58, -0.41, -0.23, -0.04]}, "conductivity_mass_in_electron_masses": {"300 K": [3.2, 3.2, 3.3, 3.7], "600 K": [4.5, 4.5, 4.5, 5.1], "900 K": [6.6, 6.6, 6.6, 7.3]}, "seebeck_mass_in_electron_masses": {"300 K": [4.4, 4.4, 4.5, 4.6], "600 K": [4.2, 4.2, 4.2, 4.0], "900 K": [4.0, 4.0, 4.0, 3.9]}, "highest_power_factor_over_relaxation_time_1e10_W_per_m_K2_s": {"300 K": 12, "600 K": 18, "900 K": 19}, "doping_at_that_power_factor_per_cm3": {"300 K": 7e+20, "600 K": 9e+20, "900 K": 1e+21}, "seebeck_coefficient_at_that_power_factor_microvolt_per_K": {"300 K": 150, "600 K": 185, "900 K": 222}, "gap_of_these_bands_eV": 3.81}, "ground_state": {"method": "r²SCAN", "program": "dft", "energy_above_hull_meV_per_atom": 51, "magnetic_order": "none"}, "notes_on_the_results": {"notes": ["The bands have a gap of 3.81 eV, against a gap of 3.81 eV without spin–orbit coupling.", "Within 0.3 eV of their top, the valence bands have maxima at the zone-boundary point k = (1, 0, 0) (one valley), at the zone-boundary point k = (1, 0, 0) (one valley, 0.08 eV lower) and at a point near k = (0.83, 0, −0.19) (2 valleys, 0.26 eV lower). Here k is in the reciprocal axes of the conventional cell. Valleys with a barrier of under 15 meV between them count as one.", "The highest power factor is sought among the dopings of 10¹⁷ to 10²¹ per cm³ that give the coefficient the carriers' own sign, and leave the Fermi level within 0.5 eV of the gap. At 900 K it is still rising at one of those limits.", "The remaining notes are on the crystal's structure and ground state.", "The crystal's relaxation moved far from the starting structure."]}, "run_times": {"this_property": ["r²SCAN+SOC single point with band energies, 2 runs (18 atoms, 36 k-points): 21 s (bands at 51 k-points) and 39 s (bands at 126 k-points) on 16 vCPUs (AMD EPYC).", "BoltzTraP2, band interpolation and Boltzmann transport (18 atoms, 19 bands, 141 irreducible k-points): 5 s on 4 vCPUs (Intel Xeon).", "BoltzTraP2, band interpolation and search for valleys (18 atoms, 19 bands, 141 irreducible k-points): 2 s on 4 vCPUs (Intel Xeon).", "Together these used 16 vCPU-minutes."]}}